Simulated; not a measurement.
{"formula": "Tb3NiGe2", "space_group": "Pnma", "property": "magnetic ground state among collinear orders", "method": {"name": "r²SCAN", "program": "our DFT code", "known_error": "On metals with no moment on V to Ni or in an f shell in our tests, it told rightly whether a magnet has a net moment or is an antiferromagnet in 4 of 7, gave moments to 7 of 18 that have no magnetic order, and made weak magnets' moments several times too large. Its competing phases and elements may have used any of our builds. Put on one zero, their energies agreed within 0.13 meV per atom in nine of ten, but about one magnetic run in fifty ended in another state."}, "notes": ["The moments are spins alone, and a site's is that within a sphere whose radius is about 0.4 of its atom's shortest bond.", "A label such as Tb1 counts that element's sites, in the structure's order.", "The polarisation is averaged over about 0.1 eV.", "Tb is calculated as trivalent, with its 4f electrons held in the core, so their moment and levels are left out. Its PAW file is pslibrary's, regenerated with an added f projector that was set by agreement with VASP."], "caution": "Some of these results are doubtful; see the notes after them.", "structure": {"cell": {"a": 11.406, "b": 4.162, "c": 11.322}, "sites": [["Tb", "4c", 0.0587, 0.25, 0.1275], ["Tb", "4c", 0.2194, 0.25, 0.8033], ["Tb", "4c", 0.381, 0.25, 0.0561], ["Ni", "4c", 0.1282, 0.25, 0.3669], ["Ge", "4c", 0.3063, 0.25, 0.4952], ["Ge", "4c", 0.4806, 0.25, 0.8127]], "relaxed_in": "r²SCAN", "starting_structure": "a calculated one from the Materials Project"}, "values": {"magnetic_order_without_4f_moments": "ferromagnetic", "kind_of_order_is_decided_in_this_method": false, "net_moment_without_4f_moments_μB_per_formula_unit": 0.89, "magnetisation_without_4f_moments_T": 0.077, "site_moments_without_4f_moments_μB": {"Tb1": 0.06, "Tb2": 0.09, "Tb3": 0.09}, "spin_polarisation_at_fermi_level_percent_without_4f_moments": 21, "list_of_orders": [{"order": "parallel spins", "energy_meV_per_magnetic_atom": 0}, {"order": "no moments", "energy_meV_per_magnetic_atom": 20}]}, "ground_state": {"method": "r²SCAN", "program": "our DFT code", "energy_above_hull_meV_per_atom": 0}, "notes_on_the_results": {"notes": ["By their coarse meshes of k-points, the list's energies can be several meV off.", "Its only moments lie outside the 4f shells of Tb. The real crystal's order would be set by the 4f moments, which are left out.", "The magnetic order is undecided, since a rougher run with opposed spins, which are slight within the atomic spheres, ended near or below parallel spins and wasn't followed up. The values are for the lowest of the other states. DFT often gives a metal weak moments, outside its 4f shells, that the real one lacks, so this one's may not be real. In the real crystal, ordered 4f spins can induce such weak moments, and set their order.", "No state is clearly lower than this one, of those found from nine collinear starts. The list's distances and energies, per Tb, are from rougher runs with fewer k-points, on the structure relaxed from parallel spins. With the two compared states relaxed and with the full k-points, the best other state lies 18.6 meV per Tb higher. Most of the moment lies outside the spheres of the atoms that count as magnetic, so these energies aren't couplings between those atoms' spins. One rougher run, whose opposed spins are slight within the atomic spheres, ended 1.1 meV per Tb below parallel spins, and isn't counted among the other states. So parallel spins may lead by less or not at all."]}}